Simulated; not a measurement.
{"formula": "BaPdAg2In", "space_group": "Imm2", "property": "electric field gradients and quadrupole couplings", "method": {"name": "r²SCAN", "program": "our DFT code", "known_error": "In our tests on 74 crystals, 83 quadrupole couplings of various elements lay typically 10% from the measured ones, and within 25% four times in five, though small ones can be far off."}, "notes": ["The gradients are for atoms at rest. Vzz is the tensor's principal value of largest size. A coupling is the size of eQVzz/h, for the isotope's tabulated quadrupole moment Q (Stone, IAEA, INDC(NDS)-0833, 2021). A site's number counts its element's sites in the structure's order.", "Spin–orbit coupling is left out, which can move the gradients at and beside In. In our tests it moved some heavy elements' by next to nothing, and Bi's in Bi₂Se₃ by over half.", "The gradient at Pd is what is left of large parts that cancel. In our repeats of gradients over 0.3 × 10²¹ V/m² that passed our other checks, our DFT code's and VASP's sizes differed by over a quarter at 3 of 36 sites of Pd and 12 of 55 of Pt."], "caution": "Some of these results are doubtful; see the notes after them.", "structure": {"cell": {"a": 4.416, "b": 4.621, "c": 12.073}, "sites": [["Ba", "2a", 0, 0, 0], ["Pd", "2a", 0, 0, 0.3897], ["Ag", "2a", 0, 0, 0.6163], ["Ag", "2b", 0, 0.5, 0.2602], ["In", "2b", 0, 0.5, 0.7585]], "relaxed_in": "r²SCAN", "starting_structure": "a calculated one from the Alexandria database"}, "values": {"sites": {"Ba": {"Vzz_1e21_V_per_m2": 5.28, "asymmetry": 0.42, "isotope": "137Ba", "quadrupole_coupling_size_MHz": 30.1, "highest_NQR_line_MHz": 15.5}, "Pd": {"Vzz_1e21_V_per_m2": -4.5, "asymmetry": 0.51, "isotope": "105Pd", "quadrupole_coupling_size_MHz": 71.8, "highest_NQR_line_MHz": 20.6}, "Ag1": {"Vzz_1e21_V_per_m2": -6.67, "asymmetry": 0.52}, "Ag2": {"Vzz_1e21_V_per_m2": -4.08, "asymmetry": 0.4}, "In": {"Vzz_1e21_V_per_m2": 6.95, "asymmetry": 0.69, "Vzz_axis": "along b", "isotope": "115In", "quadrupole_coupling_size_MHz": 130, "highest_NQR_line_MHz": 20.8}}}, "ground_state": {"method": "r²SCAN", "program": "our DFT code", "energy_above_hull_meV_per_atom": 81, "magnetic_order": "none"}, "notes_on_the_results": {"notes": ["By Löwdin's projections, In's p orbital along the axis of Vzz holds 0.72 electrons, and the two across it 0.74 each on average. These counts move charge from anions to cations, so they compare only between sites with like neighbours, and to about 0.03 electron. In our tests an imbalance of under 0.2 electron followed the gradient poorly.", "At Ba, Pd, Ag1 and Ag2, a coarser mesh of k-points may change the gradient by up to a quarter, or by 0.04 × 10²¹ V/m² where it is small."]}, "run_times": {"this_property": ["Our DFT code, r²SCAN single point with electric field gradients (5 atoms, 3,200 k-points): 32 s on 16 vCPUs (AMD EPYC).", "Our DFT code, r²SCAN single point with electric field gradients (5 atoms, 1,600 k-points): 61 s on 4 vCPUs (Intel Xeon).", "Our DFT code, r²SCAN single point (5 atoms, 720 k-points): 43 s on 4 vCPUs (Intel Xeon).", "Together these used 15 vCPU-minutes."]}}